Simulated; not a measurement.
{"formula": "CuNiMnO4", "space_group": "Imma", "property": "magnetic ground state among collinear orders", "method": {"name": "r²SCAN+U (U = 2.4 eV on Ni and 1.7 eV on Mn)", "program": "dft", "known_error": "On oxides and halides with a U in our tests, it told rightly whether a magnet has a net moment or is an antiferromagnet in 158 of 184, missed measured ordered moments by 0.3 μB on average, and gave an order to 10 of 11 that really have none. Its competing phases and elements may have used any of our builds. Put on one zero, their energies agreed within 0.13 meV per atom in nine of ten, but about one magnetic run in fifty ended in another state."}, "notes": ["The moments are spins alone, and a site's is that within a sphere whose radius is about 0.4 of its atom's shortest bond.", "A label such as O1 counts that element's sites, in the structure's order.", "The polarisation is averaged over about 0.1 eV.", "r²SCAN binds monovalent Cu in oxides too weakly against divalent Cu and the metal, by about 0.1 eV for each Cu atom in our test against measurement. So it makes Cu₂O unstable against CuO and Cu, though the real one is stable."], "caution": "Some of these results are doubtful; see the notes after them.", "structure": {"cell": {"a": 5.815, "b": 5.729, "c": 8.472}, "sites": [["Cu", "4e", 0, 0.25, 0.6383], ["Ni", "4c", 0.25, 0.25, 0.25], ["Mn", "4a", 0, 0, 0], ["O", "8h", 0, 0.012, 0.2251], ["O", "8i", 0.2219, 0.25, 0.0056]], "relaxed_in": "r²SCAN+U (U = 2.4 eV on Ni and 1.7 eV on Mn)", "starting_structure": "a calculated one, made by putting other elements into a structure from the Materials Project or the Crystallography Open Database and relaxing it with the learned potential PET-OMat"}, "values": {"magnetic_order": "ferrimagnetic", "kind_of_order_is_decided_in_this_method": true, "net_moment_μB_per_formula_unit": 4.0, "magnetisation_T": 0.66, "site_moments_μB": {"Cu": -0.54, "Ni": 1.56, "Mn": 2.75, "O1": -0.08}, "spin_polarisation_at_fermi_level_percent": 100, "whole_band_gap_of_the_insulating_spin_eV": 2.18, "list_of_orders": [{"order": "parallel spins on Ni and Mn with Cu opposed", "energy_meV_per_magnetic_atom": 0}, {"order": "Mn opposed to Ni (spins opposed in none of the Mn–Mn pairs at 2.86 Å, none of the Ni–Ni pairs at 2.91 Å, all of the Mn–Ni pairs at 2.94 Å and none of the Ni–Ni pairs at 5.11 Å)", "energy_meV_per_magnetic_atom": 13.6}, {"order": "spins opposed in none of the Mn–Mn pairs at 2.86 Å, all of the Ni–Ni pairs at 2.91 Å, half of the Mn–Ni pairs at 2.94 Å and none of the Ni–Ni pairs at 5.11 Å", "energy_meV_per_magnetic_atom": 14.3}, {"order": "spins opposed in all of the Mn–Mn pairs at 2.86 Å, none of the Ni–Ni pairs at 2.91 Å, half of the Mn–Ni pairs at 2.94 Å and all of the Ni–Ni pairs at 5.11 Å", "energy_meV_per_magnetic_atom": 17.3}]}, "ground_state": {"method": "r²SCAN+U", "program": "dft", "energy_above_hull_meV_per_atom": 50}, "notes_on_the_results": {"notes": ["By their coarse meshes of k-points, the list's energies can be several meV off.", "Spins are parallel out to 2.94 Å, and opposed in all of the Cu–Ni pairs at 3.35 Å and in all of the Cu–Mn pairs at 3.38 Å.", "This is the lowest state found from 12 collinear starts. The list's distances and energies, per Cu or Ni or Mn atom, are from rougher runs with fewer k-points, on the structure relaxed from parallel spins. With the two compared states relaxed and with the full k-points, the best other state whose large spins aren't parallel (spins opposed in none of the Mn–Mn pairs at 2.86 Å, all of Ni–Ni at 2.91 Å, half of Mn–Ni at 2.94 Å and none of Ni–Ni at 5.11 Å) lies 9.2 meV per Cu or Ni or Mn atom higher. The gap depends on the magnetic order: on the k-points of the final runs in r²SCAN+U, an order with opposed spins at +9.2 meV per Cu or Ni or Mn atom has a gap of about 0.4 eV, where the given order has none. The list leaves out further states, from +30 up.", "The electrons with a U may settle in several states, and this is the lowest that a search found in this cell.", "It is a half-metal, with its gap in the minority spin.", "The crystal comes out as a metal with its U, which suits insulators: a U favours moments, and an order of charges or orbitals that would open a gap can be missed."]}}